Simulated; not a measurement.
{"formula": "K4Si23", "space_group": "Pm-3n", "property": "relaxed structure and ground state", "method": {"name": "rVV10", "program": "VASP 6.6.1", "in_general": "The crystal is relaxed with density functional theory in VASP, a plane-wave PAW code, using rVV10, a nonlocal van der Waals functional, with spin. DFT starts from a learned potential's guess (PET-MAD or PET-OMat) where that lies near the starting structure, and from the starting structure too where the guess goes far. A few collinear magnetic orders are tried wherever a moment survives, and the relaxation keeps the starting symmetry unless such an order lowers it. All this is at 0 K, for perfectly ordered crystals, without zero-point energy, spin–orbit coupling or a Hubbard U. VASP gives the energies, forces and stresses, and our own optimiser moves the atoms and the cell, with the stress corrected for the finite cutoff."}, "structure": {"cell": {"a": 10.384}, "sites": [["K", "2a", 0, 0, 0], ["K", "6c", 0.25, 0, 0.5], ["Si", "6d", 0.25, 0.5, 0], ["Si", "16i", 0.1849, 0.1849, 0.1849], ["Si", "24k", 0, 0.1185, 0.3067]], "relaxed_in": "rVV10", "starting_structure": "a calculated one from the Materials Project", "before_relaxation": {"space_group": "Pm-3n", "cell": {"a": 10.285}, "sites": [["K", "2a", 0, 0, 0], ["K", "6c", 0.25, 0, 0.5], ["Si", "6d", 0.25, 0.5, 0], ["Si", "16i", 0.185, 0.185, 0.185], ["Si", "24k", 0, 0.1184, 0.3066]]}}, "values": {"volume_Å3_per_atom": 20.73, "density_g_per_cm3": 2.38, "formation_energy_eV_per_atom": -0.012, "band_gap_eV": 0.0, "magnetic_order": "none"}, "notes_on_the_results": {"notes": ["Relaxed K₄Si₂₃: space group Pm-3n, 54 atoms in the primitive cell, 20.73 Å³ per atom, 2.38 g/cm³", "Neighbours: K1 has 20 Si (8 at 3.33 and 12 at 3.41 Å). K2 has 24 Si at 3.50 to 4.00 Å. Si1 has 4 Si at 2.43 Å and 4 K at 3.67 Å. Si2 has 4 Si (1 at 2.34 and 3 at 2.40 Å) and 4 K (1 at 3.33 and 3 at 3.85 Å) [12 more Si at 3.84 to 3.90 Å]. Si3 has 4 Si (2 at 2.40, 1 at 2.43 and 1 at 2.46 Å) and 4 K (1 at 3.41, 2 at 3.50 and 1 at 4.00 Å) [10 more Si at 3.86 to 3.94 Å].", "Formation energy: −0.012 eV per atom, from bcc K (space group Im-3m) and Si (space group Fd-3m).", "Magnetism: no moments survive from a start with parallel spins.", "Band gap (rVV10): none, so it is a metal. Its Fermi level lies about 0.6 eV above a gap of about 1.2 eV, with 8 electrons between them for every 54 atoms. The density of states at the Fermi level, averaged over about 0.1 eV, is 0.38 per eV per atom."]}, "run_times": {"this_calculation": ["The learned potential PET-MAD, first guess at the structure, which DFT may not use (54 atoms): 16 s on 4 vCPUs (Intel Xeon).", "VASP, rVV10 single point, 2 runs (54 atoms): 2.0 min (4 k-points, spin-polarised, light settings) and 4.8 min (54 k-points) on 32 vCPUs.", "The learned potential PET-OMat, finite-difference Hessian to precondition DFT's relaxation (54 atoms): 14 s on 4 vCPUs (Intel Xeon).", "VASP, rVV10 relaxation (54 atoms, 3×3×3 k-mesh, 4 steps): 9.7 min on 32 vCPUs (AMD EPYC).", "VASP, rVV10 single point with band energies (54 atoms, 54 k-points, bands at 26 k-points): 8.2 min on 32 vCPUs (Intel Xeon).", "Together these used 13 vCPU-hours."]}}